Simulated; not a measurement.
{"formula": "NiPt9Ga2", "space_group": "P4/mmm", "property": "magnetic ground state among collinear orders", "method": {"name": "r²SCAN", "program": "dft", "known_error": "On metals of V to Ni other than oxides and halides in our tests, it told rightly whether a magnet has a net moment or is an antiferromagnet in 82 of 96, made strong magnets' net moments 14% too large on average, and gave moments to 13 of 22 that have no magnetic order. Its competing phases and elements may have used any of our builds. Put on one zero, their energies agreed within 0.13 meV per atom in nine of ten, but about one magnetic run in fifty ended in another state."}, "notes": ["The moments are spins alone, and a site's is that within a sphere whose radius is about 0.4 of its atom's shortest bond.", "A label such as Pt4 counts that element's sites, in the structure's order.", "The values with spin–orbit coupling rest on a further run, with no atom moved and the spins started along c. All the others leave it out.", "Plain r²SCAN's moments in the antiferromagnetic metals that we tested were about right where the measured ones are large, but 1 to 2 μB too high where those are about 2 μB or less. Plain r²SCAN also gives moments, small or large, to many metals that have no magnetic order."], "caution": "Some of these results are doubtful; see the notes after them.", "structure": {"cell": {"a": 3.897, "c": 11.654}, "sites": [["Ni", "1a", 0, 0, 0], ["Pt", "1c", 0.5, 0.5, 0], ["Pt", "2e", 0, 0.5, 0.5], ["Pt", "2h", 0.5, 0.5, 0.3321], ["Pt", "4i", 0, 0.5, 0.1639], ["Ga", "2g", 0, 0, 0.3314]], "relaxed_in": "r²SCAN", "starting_structure": "a calculated one from the Alexandria database"}, "values": {"magnetic_order": "antiferromagnetic", "kind_of_order_is_decided_in_this_method": true, "net_moment_μB_per_formula_unit": 0.0, "site_moments_μB": {"Ni": [1.13, -1.13], "Pt4": [0.08, -0.08, 0.0]}, "with_spin_orbit": {"sizes_of_spin_moments_μB": {"Ni": 1.08}}, "without_it_on_the_same_k_points": {"sizes_of_spin_moments_μB": {"Ni": 1.12}}, "list_of_orders_from_another_structure_or_filling": [{"order": "the ground state's order (spins opposed in half of the Ni–Ni pairs at 3.90 Å and none at 11.67 Å)", "energy_meV_per_magnetic_atom": -44}, {"order": "spins opposed in all of the Ni–Ni pairs at 3.90 Å and all at 11.67 Å", "energy_meV_per_magnetic_atom": -31}, {"order": "spins opposed in all of the Ni–Ni pairs at 3.90 Å and none at 11.67 Å", "energy_meV_per_magnetic_atom": -30}, {"order": "spins opposed in half of the Ni–Ni pairs at 3.90 Å and all at 11.67 Å", "energy_meV_per_magnetic_atom": -27}, {"order": "parallel spins", "energy_meV_per_magnetic_atom": 0}]}, "ground_state": {"method": "r²SCAN", "program": "dft", "energy_above_hull_meV_per_atom": 40}, "notes_on_the_results": {"notes": ["By their coarse meshes of k-points, the list's energies can be several meV off.", "Spins are opposed in half of the Ni–Ni pairs at 3.90 Å and in all at 5.51 Å. The spins form alternating (100) layers, 3.9 Å apart.", "This is the lowest state found from seven collinear starts. The list's distances and energies, per Ni, are from rougher runs with fewer k-points, on the structure to which parallel spins first relaxed. With the two compared states relaxed and with the full k-points, this state lies 15.5 meV per Ni below parallel spins. The list leaves out further states, from +17.7 up.", "Parallel spins gain 32 meV per Ni by a distortion that changes the crystal's symmetry, to which an opposed order led, and the comparison allows for that.", "In its magnetic order, a distortion strains the crystal by up to 0.3% and shifts atoms by up to 0.02 Å, which is averaged out in the structure that is given.", "The list is from before parallel spins gained 32 meV per Ni, so its differences hold much of that gain, and aren't couplings of the spins."]}}